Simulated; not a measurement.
{"formula": "Rb2CoTe2", "space_group": "Ibam", "property": "band gap", "method": {"name": "HSE06, without phonons or spin–orbit coupling, but for the values that name the coupling", "program": "dft", "known_error": "In our tests on 44 magnetic insulators of 3d metals, HSE06 missed the measured gap, mostly an edge of absorption, by 0.7 eV on average, and was usually too wide."}, "notes": ["HSE06 can open a false gap in a magnetic chalcogenide, pnictide or intermetallic compound of V, Cr, Fe, Co or Ni that is really a metal, or make a real gap far too wide: in one of our tests three times the measured one.", "Excitations within a partly filled d shell can absorb light far below this gap.", "That is with the moments along c, and is only an estimate, since a magnet's band edges may be other states in the two methods.", "Coordinates of k are in the reciprocal axes of the conventional cell.", "The remaining notes are on the crystal's structure and ground state.", "r²SCAN+rVV10 can choose the wrong magnetic order, or give one to a crystal that really has none.", "r²SCAN puts the magnetic metals Cr, Fe and Co too low in energy beside many of their compounds, so this crystal's energy above the hull may be too high."], "structure": {"cell": {"a": 7.477, "b": 14.438, "c": 6.886}, "sites": [["Rb", "8j", 0.1733, 0.3562, 0], ["Co", "4a", 0, 0, 0.25], ["Te", "8j", 0.1806, 0.1012, 0]], "relaxed_in": "r²SCAN+rVV10", "starting_structure": "a calculated one from the Alexandria database"}, "values": {"band_gap_eV": 2.82, "gap_type": "direct", "valence_top_at": "zone-boundary point k = (0, 0.5, 0.5)", "conduction_bottom_at": "zone-boundary point k = (0, 0.5, 0.5)", "least_direct_gap_eV": 2.82, "band_gap_with_spin_orbit_eV": 2.8}, "ground_state": {"method": "r²SCAN+rVV10", "program": "dft", "energy_above_hull_meV_per_atom": 32, "band_gap_eV": 1.47, "band_gap_with_spin_orbit_eV": 1.45, "magnetic_order": "antiferromagnetic"}, "notes_on_the_results": {"notes": ["The gap with spin–orbit coupling is HSE06's, less the 0.02 eV that the coupling takes from the gap in r²SCAN+rVV10 on this structure."]}, "run_times": {"this_property": ["HSE06 single point with band energies (10 atoms, 3×3×3 k-mesh, bands at 6 k-points, spin-polarised): 65 s on 16 vCPUs (Intel Xeon)."]}}